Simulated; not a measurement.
{"formula": "CaAlGe", "space_group": "P-6m2", "property": "optical response and colour of a metal", "method": {"name": "r²SCAN", "program": "dft", "known_error": "In our tests on 21 metals, its reflectance near 633 nm missed the measured one by 4 percentage points in the median, but by 19 to 28 in copper, TiN and AuAl₂, and in an earlier test by 38 in VN."}, "notes": ["The spectrum is that of independent particles, without local fields or spin–orbit coupling. The free electrons' damping isn't calculated, but taken as 0.1 eV. The transitions between bands are smeared by 0.1 eV, and their lifetimes, which would smooth peaks and dips, are left out.", "A reflectance is a flat surface's at normal incidence, and the colour is that of its mirror reflection in daylight. They and ε are means over polarisations. The film is free-standing and has that mean ε, and the sunlight is AM1.5G. The sphere is far smaller than the wavelength, and a value for a range is a mean over photon energy. The dip is the lowest clear local minimum from 390 to 750 nm, and its place is only rough.", "The lowest plasmon is taken as the first energy at which ε₁ rises through zero with an ε₂ under 2, or under 5 if that zero is sharp. The strongest peak of energy loss can lie far higher. Over 8 eV ε₁ often grazes zero, so the plasmon can be many eV wide, and another zero could have counted. Its energy hasn't been tested against measurement."], "caution": "The crystal's structure or ground state is in some doubt; see the notes after the results.", "structure": {"cell": {"a": 4.227, "c": 21.972}, "sites": [["Ca", "1a", 0, 0, 0], ["Ca", "2g", 0, 0, 0.1982], ["Ca", "2g", 0, 0, 0.4014], ["Al", "1d", "1/3", "2/3", 0.5], ["Al", "2h", "1/3", "2/3", 0.3127], ["Al", "2i", "2/3", "1/3", 0.082], ["Ge", "1f", "2/3", "1/3", 0.5], ["Ge", "2h", "1/3", "2/3", 0.1083], ["Ge", "2i", "2/3", "1/3", 0.2884]], "relaxed_in": "r²SCAN", "starting_structure": "a guess, made by putting other elements into another crystal's structure, and relaxing or resizing it with learned potentials"}, "values": {"unscreened_plasma_energy_of_free_electrons_eV": 2.44, "least_unscreened_plasma_energy_over_polarisations_eV": 1.73, "polarisation_of_plasmon_and_onset": "across c", "lowest_plasmon_eV": 13.58, "interband_onset_eV": null, "reflectance_percent": {"450 nm": 44, "550 nm": 46, "633 nm": 47, "650 nm": 47}, "permittivity_at_633_nm": {"ε1": 11, "ε2": 13}, "dip_in_reflectance": {"wavelength_nm": 430, "reflectance_percent": 42}, "interband_ε2": {"0.5 eV": 11, "0.75 eV": 23, "1 eV": 17, "1.25 eV": 8.6, "1.5 eV": 12, "2 eV": 13, "3 eV": 17, "5 eV": 6.8}, "colour_CIELAB": {"L*": 74, "a*": 0, "b*": 2, "C*": 2}, "sunlight_absorbed_by_an_opaque_piece_percent": 54, "daylight_through_a_10_nm_film_percent": 29, "width_of_hyperbolic_range_eV": 0.0, "absorption_of_a_small_sphere_in_water_um2_per_um3": {"400 to 700 nm": 13, "700 to 1350 nm": 4.5}, "mean_interband_ε2_from_800_to_2500_nm": 15}, "ground_state": {"method": "r²SCAN", "program": "dft", "energy_above_hull_meV_per_atom": 26, "magnetic_order": "none"}, "notes_on_the_results": {"notes": ["The free electrons' plasma energy is 2.44 eV (2.7 across c and 1.7 along c). The plasmon is given for light polarised across c, where the crystal conducts best. That polarisation's ε₁ first rises through zero at 0.60 eV, but with an ε₂ of 12 that is too damped to count as a plasmon. The lowest zero that is sharp, or has little loss, is the plasmon at 13.58 eV.", "Up to 8 eV, the mean ε₂ of the transitions between bands has local peaks of 32 at 0.8 eV and 19 at 3.5 eV. For light polarised across c, the ε₂ of the transitions between bands is already over 1 at 0.3 eV, the lowest energy that is looked at, so no onset is given. A clear window, in which it stays under 1 just above the plasmon, is looked for only where the plasmon lies under 5 eV.", "At 633 nm, by axis, ε is 18 + 13i across c and −3.2 + 13i along c. Depending on the polarisation, it reflects 44% across c and 52% along c, a contrast of 8 points.", "The absorption of a small sphere of it in water has no strong, clear peak between 0.5 and 5 eV, but rises to 65 μm² per μm³ by 5 eV. The sphere's plasmon needs ε₁ near −3.5 and a small ε₂.", "From 3.43 eV to 4.45 eV, ε₁ is negative for one polarisation and positive for another, and that is the widest of several such stretches. But to count as hyperbolic it has to be larger in size than ε₂ in both, and no such range is 0.05 eV wide. Within that stretch it comes nearest at 3.72 eV, where ε is −6.8 + 21i across c and 3.4 + 10i along c.", "The remaining notes are on the crystal's structure and ground state.", "Another structure of this formula, one built by analogy with a form of CaGaGe, in space group P6_3/mmc, lies 7 meV per atom below the crystal."]}, "run_times": {"this_property": ["r²SCAN single point with independent-particle optics (15 atoms, 200 k-points, 191 bands, k·p interpolation between the k-points): 6.5 min on 4 vCPUs (Intel Xeon)."]}}